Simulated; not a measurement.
{"formula": "ThRe4P2", "space_group": "Cmmm", "property": "optical response and colour of a metal", "method": {"name": "r²SCAN", "program": "dft", "known_error": "In our tests on 21 metals, its reflectance near 633 nm missed the measured one by 4 percentage points in the median, but by 19 to 28 in copper, TiN and AuAl₂, and in an earlier test by 38 in VN."}, "notes": ["The spectrum is that of independent particles, without local fields or spin–orbit coupling. The free electrons' damping isn't calculated, but taken as 0.1 eV. The transitions between bands are smeared by 0.1 eV, and their lifetimes, which would smooth peaks and dips, are left out.", "A reflectance is a flat surface's at normal incidence, and the colour is that of its mirror reflection in daylight. They and ε are means over polarisations. The film is free-standing and has that mean ε, and the sunlight is AM1.5G. The sphere is far smaller than the wavelength, and a value for a range is a mean over photon energy.", "The lowest plasmon is taken as the first energy at which ε₁ rises through zero with an ε₂ under 2, or under 5 if that zero is sharp. The strongest peak of energy loss can lie far higher. Over 8 eV ε₁ often grazes zero, so the plasmon can be many eV wide, and another zero could have counted. Its energy hasn't been tested against measurement."], "structure": {"cell": {"a": 4.087, "b": 13.697, "c": 4.065}, "sites": [["Th", "2a", 0, 0, 0], ["Re", "4i", 0, 0.3075, 0], ["Re", "4j", 0, 0.1829, 0.5], ["P", "4j", 0, 0.4095, 0.5]], "relaxed_in": "r²SCAN", "starting_structure": "a calculated one from the Alexandria database"}, "values": {"unscreened_plasma_energy_of_free_electrons_eV": 2.87, "least_unscreened_plasma_energy_over_polarisations_eV": 1.84, "polarisation_of_plasmon_and_onset": "along c", "lowest_plasmon_eV": 21.86, "interband_onset_eV": null, "reflectance_percent": {"450 nm": 56, "550 nm": 52, "633 nm": 52, "650 nm": 52}, "permittivity_at_633_nm": {"ε1": 26, "ε2": 21}, "interband_ε2": {"0.5 eV": 17, "0.75 eV": 18, "1 eV": 13, "1.25 eV": 14, "1.5 eV": 15, "2 eV": 22, "3 eV": 34, "5 eV": 15}, "colour_CIELAB": {"L*": 77, "a*": 1, "b*": -4, "C*": 4}, "sunlight_absorbed_by_an_opaque_piece_percent": 49, "daylight_through_a_10_nm_film_percent": 16, "width_of_hyperbolic_range_eV": 0.02, "absorption_of_a_small_sphere_in_water_um2_per_um3": {"400 to 700 nm": 5.1, "700 to 1350 nm": 2.3}, "mean_interband_ε2_from_800_to_2500_nm": 15}, "ground_state": {"method": "r²SCAN", "program": "dft", "energy_above_hull_meV_per_atom": 0, "magnetic_order": "none"}, "notes_on_the_results": {"notes": ["The free electrons' plasma energy is 2.87 eV (3.2 along a, 1.8 along b and 3.3 along c). The plasmon is given for light polarised along c, where the crystal conducts best. That polarisation's ε₁ first rises through zero at 0.50 eV, but with an ε₂ of 19 that is too damped to count as a plasmon. The lowest zero that is sharp, or has little loss, is the plasmon at 21.86 eV.", "Up to 8 eV, the mean ε₂ of the transitions between bands has a local peak of 34 at 3.2 eV. For light polarised along c, the ε₂ of the transitions between bands is already over 1 at 0.3 eV, the lowest energy that is looked at, so no onset is given. A clear window, in which it stays under 1 just above the plasmon, is looked for only where the plasmon lies under 5 eV.", "At 633 nm, depending on the polarisation, it reflects 51% along a, 54% along b and 51% along c, a contrast of 4 points by the unrounded values.", "Between 0.5 and 5 eV, a small sphere of it in water absorbs with its most prominent peak at 0.85 eV, where its cross-section for each volume is 3.2 μm² per μm³ and ε is 1.9 + 13i for the polarisation that absorbs most. By 5 eV that cross-section has risen further, to 37. The sphere's plasmon needs ε₁ near −3.5 and a small ε₂.", "From 3.73 eV to 4.31 eV, ε₁ is negative for one polarisation and positive for another, and that is the widest of several such stretches. But to count as hyperbolic it has to be larger in size than ε₂ in both, and no such range is 0.05 eV wide. Within that stretch it comes nearest at 4.20 eV, where ε is −3.2 + 16i along a, 2.1 + 22i along b and −5.7 + 18i along c."]}, "run_times": {"this_property": ["r²SCAN single point with independent-particle optics (7 atoms, 512 k-points, 256-point k-mesh for the optics, 110 bands, k·p interpolation between the k-points): 2.0 min on 4 vCPUs (Intel Xeon)."]}}